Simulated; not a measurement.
{"formula": "Fe2Ir3Zn", "space_group": "P4/mmm", "property": "optical response and colour of a metal", "method": {"name": "r²SCAN", "program": "dft", "known_error": "In our tests on 21 metals, its reflectance near 633 nm missed the measured one by 4 percentage points in the median, but by 19 to 28 in copper, TiN and AuAl₂, and in an earlier test by 38 in VN."}, "notes": ["The spectrum is that of independent particles, without local fields or spin–orbit coupling. The free electrons' damping isn't calculated, but taken as 0.1 eV. The transitions between bands are smeared by 0.1 eV, and their lifetimes, which would smooth peaks and dips, are left out.", "A reflectance is a flat surface's at normal incidence, and the colour is that of its mirror reflection in daylight. They and ε are means over polarisations. The film is free-standing and has that mean ε, and the sunlight is AM1.5G. The sphere is far smaller than the wavelength, and a value for a range is a mean over photon energy.", "These are the figures of the magnetic order that is given, and can change much with that order. The plasma energy and colour can be far off if the moments are false.", "The lowest plasmon is taken as the first energy at which ε₁ rises through zero with an ε₂ under 2, or under 5 if that zero is sharp. The strongest peak of energy loss can lie far higher. Over 8 eV ε₁ often grazes zero, so the plasmon can be many eV wide, and another zero could have counted. Its energy hasn't been tested against measurement.", "The remaining notes are on the crystal's structure and ground state.", "r²SCAN puts the magnetic metals Cr, Fe and Co too low in energy beside many of their compounds, so one that has been made can seem unstable, most of all where that element is among its competing phases.", "The magnetic orders were compared without spin–orbit coupling, which is strong on Ir, and can change which is lowest.", "r²SCAN can give a metal moments that are too large, or that the real one lacks, and can choose the wrong order."], "caution": "The crystal's structure or ground state is in some doubt; see the notes after the results.", "values": {"unscreened_plasma_energy_of_free_electrons_eV": 5.16, "least_unscreened_plasma_energy_over_polarisations_eV": 4.32, "polarisation_of_plasmon_and_onset": "across c", "lowest_plasmon_eV": 20.88, "interband_onset_eV": null, "reflectance_percent": {"450 nm": 56, "550 nm": 59, "633 nm": 55, "650 nm": 55}, "permittivity_at_633_nm": {"ε1": 11, "ε2": 29}, "interband_ε2": {"0.5 eV": 20, "0.75 eV": 17, "1 eV": 17, "1.25 eV": 19, "1.5 eV": 24, "2 eV": 29, "3 eV": 23, "5 eV": 7.8}, "colour_CIELAB": {"L*": 81, "a*": -3, "b*": 2, "C*": 3}, "sunlight_absorbed_by_an_opaque_piece_percent": 43, "daylight_through_a_10_nm_film_percent": 14, "width_of_hyperbolic_range_eV": 0.0, "absorption_of_a_small_sphere_in_water_um2_per_um3": {"400 to 700 nm": 9.5, "700 to 1350 nm": 4.4}, "mean_interband_ε2_from_800_to_2500_nm": 19}, "structure": {"cell": {"a": 3.015, "c": 8.966}, "sites": [["Fe", "2g", 0, 0, 0.17], ["Ir", "1c", 0.5, 0.5, 0], ["Ir", "2h", 0.5, 0.5, 0.3292], ["Zn", "1b", 0, 0, 0.5]], "relaxed_in": "r²SCAN", "starting_structure": "a calculated one from the Alexandria database"}, "ground_state": {"method": "r²SCAN", "program": "dft", "energy_above_hull_meV_per_atom": 20, "magnetic_order": "ferromagnetic"}, "notes_on_the_results": {"notes": ["The free electrons' plasma energy is 5.16 eV (5.5 across c and 4.3 along c). The plasmon is given for light polarised across c, where the crystal conducts best. That polarisation's ε₁ first rises through zero at 1.07 eV, but with an ε₂ of 21 that is too damped to count as a plasmon. The lowest zero that is sharp, or has little loss, is the plasmon at 20.88 eV.", "Up to 8 eV, the mean ε₂ of the transitions between bands has a local peak of 33 at 2.2 eV. For light polarised across c, the ε₂ of the transitions between bands is already over 1 at 0.3 eV, the lowest energy that is looked at, so no onset is given. A clear window, in which it stays under 1 just above the plasmon, is looked for only where the plasmon lies under 5 eV.", "At 633 nm, depending on the polarisation, it reflects 53% across c and 59% along c, a contrast of 6 points.", "The absorption of a small sphere of it in water has no strong, clear peak between 0.5 and 5 eV, but rises to 69 μm² per μm³ by 5 eV. The sphere's plasmon needs ε₁ near −3.5 and a small ε₂.", "From 6.83 eV to 7.79 eV, ε₁ is negative for one polarisation and positive for another, and that is the widest of several such stretches. But to count as hyperbolic it has to be larger in size than ε₂ in both, and no such range is 0.05 eV wide. Within that stretch it comes nearest at 7.19 eV, where ε is −0.76 + 5.3i across c and 0.75 + 5.1i along c.", "The remaining notes are on the crystal's structure and ground state.", "The crystal's relaxation moved far from the starting structure."]}, "run_times": {"this_property": ["r²SCAN single point with independent-particle optics (6 atoms, 1,024 k-points, 105 bands, k·p interpolation between the k-points, spin-polarised): 2.4 min on 4 vCPUs (AMD EPYC)."]}}